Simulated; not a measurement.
{"formula": "Gd2Ge2O7", "space_group": "C2/m", "property": "altermagnetism and spin splitting", "method": {"name": "r²SCAN", "program": "dft", "known_error": "Its classing of a given order agreed with a second analysis for all 137 antiferromagnets in our tests, so it is as sure as the calculated order and structure."}, "notes": ["These values belong to the calculated collinear order, which may well not be the real one, and another order would have others.", "The remaining notes are on the crystal's structure and ground state.", "The gap in r²SCAN is typically 20 to 30% too narrow, by our tests.", "r²SCAN can choose the wrong magnetic order, or give one to a crystal that really has none."], "caution": "The crystal's structure or ground state is in some doubt; see the notes after the results.", "values": {"is_altermagnet": false, "largest_spin_moment_within_a_sphere_μB": 6.86}, "structure": {"cell": {"a": 7.114, "b": 9.245, "c": 4.968, "beta": 101.85}, "sites": [["Gd", "4g", 0, 0.3043, 0], ["Ge", "4i", 0.2268, 0, 0.4124], ["O", "2c", 0, 0, 0.5], ["O", "4i", 0.3937, 0, 0.7232], ["O", "8j", 0.2405, 0.1559, 0.2171]], "relaxed_in": "r²SCAN", "starting_structure": "a calculated one from the Alexandria database"}, "ground_state": {"method": "r²SCAN", "program": "dft", "energy_above_hull_meV_per_atom": 18, "magnetic_order": "antiferromagnetic"}, "notes_on_the_results": {"notes": ["In the calculated order, spins are opposed in all of the Gd–Gd pairs at 3.62 Å and in all at 3.70 Å. The real crystal's pattern can be another.", "It isn't an altermagnet, since an inversion takes one spin's atoms to the other's, which makes the two spins' bands the same at every k-point. None of the orders that were searched is one.", "The remaining notes are on the crystal's structure and ground state.", "The crystal lies 18 meV per atom above another structure of this formula, one from OQMD in space group P4_12_12.", "Another structure of this formula, a measured one (COD 1528084) in space group P1, lies 11 meV per atom below the crystal."]}}